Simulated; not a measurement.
{"formula": "SrHfO3", "space_group": "Pnma", "property": "Raman spectrum", "method": {"name": "harmonic modes at Γ, from force constants, Born charges and Raman tensors by perturbation theory in r²SCAN, with Placzek's formula for a powder's areas at 532 nm and 300 K, off resonance", "program": "The DFT code, with our own scripts for the modes, their symmetries and their areas", "known_error": "In our tests on 40 insulators, half of 110 measured Raman lines were met within 1.4%, and nine in ten within 7%; the line of largest area was the one that is measured strongest in 8 of 10 crystals (whose spectra we took from memory), and no efficiency was set against a measured one."}, "notes": ["Strongest means of largest area. Widths aren't calculated, and a narrow line may stand taller.", "The values leave out spin–orbit coupling.", "The remaining notes are on the crystal's structure and ground state.", "The gap in r²SCAN is typically 20 to 30% too narrow, by our tests.", "With spin–orbit coupling a gap in r²SCAN is usually too narrow, so it needn't be nearer the real one than the gap without."], "caution": "Some of these results are doubtful; see the notes after them.", "structure": {"cell": {"a": 5.798, "b": 8.164, "c": 5.768}, "sites": [["Sr", "4c", 0.0264, 0.25, 0.4943], ["Hf", "4a", 0, 0, 0], ["O", "4c", 0.4849, 0.25, 0.5694], ["O", "8d", 0.2176, 0.5365, 0.7175]], "relaxed_in": "r²SCAN", "starting_structure": "a calculated one from the Materials Project"}, "values": {"lines_allowed_by_symmetry": 24, "strongest_line_cm-1": 420, "strongest_line_percent_of_area": 16, "strongest_line_efficiency_1e-9_per_cm_per_sr": 20, "total_efficiency_1e-9_per_cm_per_sr": 120, "lines": [{"frequency_cm-1": 92, "symmetry": "Ag", "area_percent_of_strongest": 2, "kinetic_energy_and_motion": "Sr 61%, O 39%"}, {"frequency_cm-1": 109, "symmetry": "Ag", "area_percent_of_strongest": 3, "kinetic_energy_and_motion": "Sr 68%, O 32%"}, {"frequency_cm-1": 118, "symmetry": "B2g", "area_percent_of_strongest": 8, "kinetic_energy_and_motion": "Sr 98%"}, {"frequency_cm-1": 125, "symmetry": "B2g", "area_percent_of_strongest": 28, "kinetic_energy_and_motion": "O 68%, Sr 32%"}, {"frequency_cm-1": 132, "symmetry": "B3g", "area_percent_of_strongest": 12, "kinetic_energy_and_motion": "Sr 97%"}, {"frequency_cm-1": 136, "symmetry": "B1g", "area_percent_of_strongest": 39, "kinetic_energy_and_motion": "O 92%"}, {"frequency_cm-1": 144, "symmetry": "B2g", "area_percent_of_strongest": 83, "kinetic_energy_and_motion": "Sr 68%, O 32%"}, {"frequency_cm-1": 164, "symmetry": "B1g", "area_percent_of_strongest": "<1", "kinetic_energy_and_motion": "Sr 86%"}, {"frequency_cm-1": 171, "symmetry": "Ag", "area_percent_of_strongest": 83, "kinetic_energy_and_motion": "Sr 67%, O 33%"}, {"frequency_cm-1": 249, "symmetry": "Ag", "area_percent_of_strongest": 24, "kinetic_energy_and_motion": "O 96%"}, {"frequency_cm-1": 284, "symmetry": "Ag", "area_percent_of_strongest": 33, "kinetic_energy_and_motion": "O 100%"}, {"frequency_cm-1": 299, "symmetry": "B3g", "area_percent_of_strongest": 2, "kinetic_energy_and_motion": "O 98%"}, {"frequency_cm-1": 323, "symmetry": "B1g", "area_percent_of_strongest": 10, "kinetic_energy_and_motion": "O 95%"}, {"frequency_cm-1": 332, "symmetry": "B2g", "area_percent_of_strongest": 1, "kinetic_energy_and_motion": "O 99%"}, {"frequency_cm-1": 398, "symmetry": "B2g", "area_percent_of_strongest": 21, "kinetic_energy_and_motion": "O 99%"}, {"frequency_cm-1": 411, "symmetry": "B3g", "area_percent_of_strongest": 18, "kinetic_energy_and_motion": "O 100%"}, {"frequency_cm-1": 420, "symmetry": "Ag", "area_percent_of_strongest": 100, "kinetic_energy_and_motion": "O 100%"}, {"frequency_cm-1": 446, "symmetry": "B2g", "area_percent_of_strongest": 26, "kinetic_energy_and_motion": "O 100%"}, {"frequency_cm-1": 585, "symmetry": "B1g", "area_percent_of_strongest": 25, "kinetic_energy_and_motion": "O 100%; stretches Hf–O"}, {"frequency_cm-1": 586, "symmetry": "B3g", "area_percent_of_strongest": 63, "kinetic_energy_and_motion": "O 100%; stretches Hf–O"}, {"frequency_cm-1": 592, "symmetry": "Ag", "area_percent_of_strongest": 28, "kinetic_energy_and_motion": "O 100%; stretches Hf–O"}, {"frequency_cm-1": 746, "symmetry": "B1g", "area_percent_of_strongest": "<1", "kinetic_energy_and_motion": "O 99%; stretches Hf–O"}, {"frequency_cm-1": 787, "symmetry": "B2g", "area_percent_of_strongest": "<1", "kinetic_energy_and_motion": "O 100%; stretches Hf–O"}, {"frequency_cm-1": 814, "symmetry": "B3g", "area_percent_of_strongest": "<1", "kinetic_energy_and_motion": "O 100%; stretches Hf–O"}], "optical_modes_by_where_symmetry_allows_them": {"Raman": "7Ag + 5B1g + 7B2g + 5B3g", "infrared": "9B1u + 7B2u + 9B3u", "neither Raman nor infrared": "8Au"}, "mean_electronic_permittivity": 4.08}, "ground_state": {"method": "r²SCAN", "program": "dft", "energy_above_hull_meV_per_atom": 0, "magnetic_order": "none"}, "notes_on_the_results": {"notes": ["The line at 144 cm⁻¹ is 83% as strong as the strongest, so a small error could make them change places.", "A separate calculation of its harmonic spectrum, by frozen waves, found no imaginary mode at its own wavevectors."]}, "run_times": {"this_property": ["r²SCAN DFPT Γ-point phonons, permittivity and Born charges with their ground state (20 atoms, 36 k-points, further k-points of its own for the field's response): 66 s on 16 vCPUs (AMD EPYC).", "r²SCAN DFPT Raman tensors and χ⁽²⁾ with their ground state (20 atoms, 18 k-points, 100-point k-mesh for the density and further k-points of its own for the field's response): 1.8 min on 16 vCPUs (AMD EPYC).", "Together these used 47 vCPU-minutes."]}}